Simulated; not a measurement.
{"material": "β-Ga₂O₃/β-Al₀.₅In₀.₅GaO₃ on β-Al₀.₅In₀.₅GaO₃(001)", "family": "junctions of β-Ga₂O₃'s alloys", "design": {"substrate": "beta-Al0.5In0.5GaO3", "face": "001", "first": "beta-Ga2O3", "second": "beta-Al0.5In0.5GaO3"}, "junction": "β-Ga₂O₃/β-Al₀.₅In₀.₅GaO₃ on β-Al₀.₅In₀.₅GaO₃(001)", "structure": "β-gallia", "substrate": "β-Al₀.₅In₀.₅GaO₃", "face": "(001)", "method": {"program": "dft", "version": "0.2.0 for most permittivities and relaxations of superlattices", "settings": "PAW at 520 eV. Each layer is relaxed in r²SCAN as a strained bulk crystal. Its band edges are those of a dielectric-dependent hybrid, which is PBE0 with its share of exact exchange set once to the inverse of the layer's electronic permittivity in r²SCAN. r²SCAN adds the shifts from a finer k-mesh and from spin–orbit coupling. The potentials at the atoms of an r²SCAN superlattice line up the two layers, whose middles are held while the interfaces relax, and the barriers are the mean of its two interfaces'."}, "check_against_measurements": {"summary": "The barrier for electrons was compared with 10 measured junctions of β-(Al,Ga)₂O₃ on β-Ga₂O₃ (Bhuiyan et al., 2020, 2021 and 2023; Wakabayashi et al., 2018), each a valence offset from photoemission plus measured gaps, with up to 52% Al, which was rounded to eighths. Its mean error was 0.07 eV in a value and 0.12 eV in a change between two junctions, but nine of the ten come from one laboratory and are uncertain by 0.15 to 0.2 eV, and four are on (100), which isn't offered here since its calculated value depends by up to 0.2 eV on where the alloy's cell is cut. The barrier for holes, on which the type of alignment rests, failed its check, and the face's effect, alloys with In or more Al, other substrates and the gaps are unchecked.", "properties": {"barrier for electrons": {"bar": "met", "least_change_taken_as_resolved": "0.2 eV"}}, "failed": {"barrier for holes": "an error in a change of 0.133 eV, against a bar of 0.06 and 0.125 for predicting no change"}}, "warnings": "An alloy is one small ordered cell, the interfaces are undoped, and the atoms don't vibrate. Whether a layer could be grown, or would relax its strain, separate or take another structure, is untested.", "definitions": "The barrier for electrons is the second layer's conduction edge less the first's, and that for holes is the first's valence edge less the second's. Of the four methods, the last is the result, and the only one that the check against measurements speaks of. The substrate only sets the lattice in the plane. Strain is positive under tension, against a lattice that in an alloy is interpolated linearly between calculated ones.", "barriers_from_the_first_layer_into_the_second_eV": {"r²SCAN": {"electrons": 0.101, "holes": -0.195}, "HSE06": {"electrons": 0.043, "holes": -0.207}, "dielectric-dependent hybrid": {"electrons": 0.088, "holes": -0.123}, "that hybrid with spin–orbit coupling": {"electrons": 0.088, "holes": -0.122}}, "calculated_alignment": "between straddling and staggered, as one barrier is under 0.1 eV", "layers": [{"material": "β-Ga₂O₃", "is_an_ordered_model_of_an_alloy": false, "strains_along_the_cell_vectors_in_the_plane_percent": [2.06, 2.01], "principal_strains_in_the_plane_percent": [2.01, 2.06], "strain_along_the_growth_percent": -1.17, "mean_bonds_A": {"Ga–O": 2.018, "Ga–O in tetrahedra": 1.856}, "electronic_permittivity_r2scan": 3.82, "share_of_exact_exchange": 0.262, "orbitals_of_the_edges_r2scan": {"valence": {"O 2p": 0.986, "Ga 3d": 0.011}, "conduction": {"O 2s": 0.311, "O 2p": 0.01, "Ga 4s": 0.671, "Ga 4p": 0.007}}, "gap_eV": {"r²SCAN": 2.72, "HSE06": 3.863, "dielectric-dependent hybrid": 4.697, "that hybrid with spin–orbit coupling": 4.697}, "structure_before_relaxing_A": {"symbols": ["O", "O", "O", "O", "O", "O", "O", "O", "O", "O", "O", "O", "Ga", "Ga", "Ga", "Ga", "Ga", "Ga", "Ga", "Ga"], "cell": [[12.506, 0.0, 0.0], [0.0, 3.1, 0.0], [-1.369991, 0.0, 5.573405]], "positions": [[1.912791, 0.0, 0.613075], [8.165791, 1.55, 0.613075], [5.850888, 0.0, 1.432365], [12.103888, 1.55, 1.432365], [9.743776, 0.0, 2.435578], [3.490776, 1.55, 2.435578], [1.392233, 0.0, 3.137827], [7.645233, 1.55, 3.137827], [5.285121, 0.0, 4.14104], [-0.967879, 1.55, 4.14104], [9.223218, 0.0, 4.96033], [2.970218, 1.55, 4.96033], [7.823783, 0.0, 1.750049], [1.570783, 1.55, 1.750049], [3.312226, 0.0, 3.823356], [9.565226, 1.55, 3.823356], [11.099612, 0.0, 1.142548], [4.846612, 1.55, 1.142548], [0.036397, 0.0, 4.430857], [6.289397, 1.55, 4.430857]]}, "structure_after_relaxing_A": {"symbols": ["O", "O", "O", "O", "O", "O", "O", "O", "O", "O", "O", "O", "Ga", "Ga", "Ga", "Ga", "Ga", "Ga", "Ga", "Ga"], "cell": [[12.506, 0.0, 0.0], [0.0, 3.1, 0.0], [-1.404498, 0.0, 5.574913]], "positions": [[1.849787, -0.0, 0.603021], [8.102787, 1.55, 0.603021], [5.852604, -0.0, 1.444525], [12.105604, 1.55, 1.444525], [9.714644, -0.0, 2.416111], [3.461644, 1.55, 2.416111], [1.386858, -0.0, 3.158802], [7.639858, 1.55, 3.158802], [5.248898, -0.0, 4.130388], [-1.004102, 1.55, 4.130388], [9.251715, -0.0, 4.971892], [2.998715, 1.55, 4.971892], [7.796707, -0.0, 1.745957], [1.543707, 1.55, 1.745957], [3.304795, -0.0, 3.828956], [9.557795, 1.55, 3.828956], [11.123283, -0.0, 1.173093], [4.870283, 1.55, 1.173093], [-0.021781, -0.0, 4.40182], [6.231219, 1.55, 4.40182]]}}, {"material": "β-Al₀.₅In₀.₅GaO₃", "is_an_ordered_model_of_an_alloy": true, "strains_along_the_cell_vectors_in_the_plane_percent": [0.0, 0.0], "principal_strains_in_the_plane_percent": [0.0, 0.0], "strain_along_the_growth_percent": 0.39, "mean_bonds_A": {"In–O": 2.145, "Al–O": 1.975, "Ga–O in tetrahedra": 1.851}, "electronic_permittivity_r2scan": 3.63, "share_of_exact_exchange": 0.275, "orbitals_of_the_edges_r2scan": {"valence": {"O 2p": 0.985, "Ga 3d": 0.009}, "conduction": {"O 2s": 0.278, "O 2p": 0.084, "In 5s": 0.233, "In 5p": 0.011, "Al 3s": 0.076, "Ga 4s": 0.31, "Ga 4p": 0.006}}, "gap_eV": {"r²SCAN": 2.627, "HSE06": 3.698, "dielectric-dependent hybrid": 4.662, "that hybrid with spin–orbit coupling": 4.664}, "structure_before_relaxing_A": {"symbols": ["O", "O", "O", "O", "O", "O", "O", "O", "O", "O", "O", "O", "In", "Al", "In", "Al", "Ga", "Ga", "Ga", "Ga"], "cell": [[12.506, 0.0, 0.0], [0.0, 3.1, 0.0], [-1.309509, 0.0, 5.718992]], "positions": [[1.919444, 0.0, 0.629089], [8.172444, 1.55, 0.629089], [5.866432, 0.0, 1.469781], [12.119432, 1.55, 1.469781], [9.770207, 0.0, 2.4992], [3.517207, 1.55, 2.4992], [1.426284, 0.0, 3.219793], [7.679284, 1.55, 3.219793], [5.330059, 0.0, 4.249211], [-0.922941, 1.55, 4.249211], [9.277047, 0.0, 5.089903], [3.024047, 1.55, 5.089903], [7.842774, 0.0, 1.795764], [1.589774, 1.55, 1.795764], [3.353717, 0.0, 3.923229], [9.606717, 1.55, 3.923229], [11.112011, 0.0, 1.172393], [4.859011, 1.55, 1.172393], [0.08448, 0.0, 4.546599], [6.33748, 1.55, 4.546599]]}, "structure_after_relaxing_A": {"symbols": ["O", "O", "O", "O", "O", "O", "O", "O", "O", "O", "O", "O", "In", "Al", "In", "Al", "Ga", "Ga", "Ga", "Ga"], "cell": [[12.506, 0.0, 0.0], [0.0, 3.1, 0.0], [-1.31635, 0.0, 5.741047]], "positions": [[1.743002, -0.0, 0.614191], [8.268467, 1.55, 0.57353], [5.735673, -0.0, 1.474357], [12.134941, 1.55, 1.457452], [9.924796, 0.0, 2.63028], [3.334997, 1.55, 2.313171], [1.264854, -0.0, 3.110767], [7.854653, 1.55, 3.427876], [5.453976, 0.0, 4.26669], [-0.945291, 1.55, 4.283596], [9.446648, 0.0, 5.126857], [2.921182, 1.55, 5.167517], [7.864713, -0.0, 1.898468], [1.452796, 1.55, 1.71439], [3.324937, 0.0, 3.842579], [9.736854, 1.55, 4.026658], [11.163869, 0.0, 1.202485], [4.776289, 1.55, 1.145499], [0.02578, -0.0, 4.538562], [6.413361, 1.55, 4.595549]]}}], "superlattice": {"thicknesses_A": {"β-Al₀.₅In₀.₅GaO₃": 14.4, "β-Ga₂O₃": 13.9}, "atoms_held": [1, 4, 7, 10, 13, 16, 19, 21, 23, 25, 26, 28, 31, 34, 37, 39, 41, 44, 46, 48, 51, 53, 54, 56, 58, 60, 63, 66, 69, 72, 75, 78, 80, 82, 85, 88, 91, 93, 95, 98], "structure_before_relaxing_A": {"symbols": ["O", "O", "O", "O", "O", "O", "O", "O", "O", "O", "O", "O", "O", "O", "O", "O", "O", "O", "O", "O", "O", "O", "O", "O", "O", "O", "O", "O", "O", "O", "In", "In", "In", "Al", "Al", "Al", "In", "In", "Al", "Al", "Ga", "Ga", "Ga", "Ga", "Ga", "Ga", "Ga", "Ga", "Ga", "Ga", "O", "O", "O", "O", "O", "O", "O", "O", "O", "O", "O", "O", "O", "O", "O", "O", "O", "O", "O", "O", "O", "O", "O", "O", "O", "O", "O", "O", "O", "O", "Ga", "Ga", "Ga", "Ga", "Ga", "Ga", "Ga", "Ga", "Ga", "Ga", "Ga", "Ga", "Ga", "Ga", "Ga", "Ga", "Ga", "Ga", "Ga", "Ga"], "cell": [[12.506, 0.0, 0.0], [0.0, 3.1, 0.0], [5.70388, 0.0, 28.2899]], "positions": [[1.743002, 0.0, 0.614191], [12.932652, 0.0, 6.355238], [11.616302, 0.0, 12.096285], [8.268467, 1.55, 0.57353], [6.952117, 1.55, 6.314577], [5.635767, 1.55, 12.055624], [5.735673, 0.0, 1.474357], [4.419323, 0.0, 7.215404], [3.102973, 0.0, 12.956451], [12.134941, 1.55, 1.457452], [10.818591, 1.55, 7.198499], [9.502241, 1.55, 12.939546], [9.924796, 0.0, 2.63028], [8.608446, 0.0, 8.371327], [7.292096, 0.0, 14.112374], [3.334997, 1.55, 2.313171], [2.018647, 1.55, 8.054218], [13.208297, 1.55, 13.795265], [1.264854, 0.0, 3.110767], [12.454504, 0.0, 8.851814], [7.854653, 1.55, 3.427876], [6.538303, 1.55, 9.168923], [5.453976, 0.0, 4.26669], [4.137626, 0.0, 10.007737], [11.560709, 1.55, 4.283596], [10.244359, 1.55, 10.024643], [9.446648, 0.0, 5.126857], [8.130298, 0.0, 10.867904], [2.921182, 1.55, 5.167517], [14.110832, 1.55, 10.908564], [7.864713, 0.0, 1.898468], [6.548363, 0.0, 7.639515], [5.232013, 0.0, 13.380562], [1.452796, 1.55, 1.71439], [12.642446, 1.55, 7.455437], [11.326096, 1.55, 13.196484], [3.324937, 0.0, 3.842579], [2.008587, 0.0, 9.583626], [9.736854, 1.55, 4.026658], [8.420504, 1.55, 9.767705], [11.163869, 0.0, 1.202485], [9.847519, 0.0, 6.943532], [8.531169, 0.0, 12.684579], [4.776289, 1.55, 1.145499], [3.459939, 1.55, 6.886546], [14.649589, 1.55, 12.627593], [12.53178, 0.0, 4.538562], [11.21543, 0.0, 10.279609], [6.413361, 1.55, 4.595549], [5.097011, 1.55, 10.336596], [10.362663, 0.0, 17.743095], [8.958165, 0.0, 23.318008], [4.109663, 1.55, 17.743095], [15.211165, 1.55, 23.318008], [14.36548, 0.0, 18.584599], [12.960982, 0.0, 24.159512], [8.11248, 1.55, 18.584599], [6.707982, 1.55, 24.159512], [5.72152, 0.0, 19.556185], [16.823022, 0.0, 25.131098], [11.97452, 1.55, 19.556185], [10.570022, 1.55, 25.131098], [11.304232, 0.0, 14.723963], [9.899734, 0.0, 20.298876], [8.495236, 0.0, 25.873789], [5.051232, 1.55, 14.723963], [16.152734, 1.55, 20.298876], [14.748236, 1.55, 25.873789], [15.166272, 0.0, 15.695549], [13.761774, 0.0, 21.270462], [12.357276, 0.0, 26.845375], [8.913272, 1.55, 15.695549], [7.508774, 1.55, 21.270462], [6.104276, 1.55, 26.845375], [6.663089, 0.0, 16.537053], [5.258591, 0.0, 22.111966], [16.360093, 0.0, 27.686879], [12.916089, 1.55, 16.537053], [11.511591, 1.55, 22.111966], [10.107093, 1.55, 27.686879], [16.309583, 0.0, 18.886031], [14.905085, 0.0, 24.460944], [10.056583, 1.55, 18.886031], [8.652085, 1.55, 24.460944], [13.222169, 0.0, 15.394117], [11.817671, 0.0, 20.96903], [10.413173, 0.0, 26.543943], [6.969169, 1.55, 15.394117], [5.564671, 1.55, 20.96903], [16.666173, 1.55, 26.543943], [7.130159, 0.0, 18.313167], [5.725661, 0.0, 23.88808], [13.383159, 1.55, 18.313167], [11.978661, 1.55, 23.88808], [9.895593, 0.0, 15.966981], [8.491095, 0.0, 21.541894], [7.086597, 0.0, 27.116807], [3.642593, 1.55, 15.966981], [14.744095, 1.55, 21.541894], [13.339597, 1.55, 27.116807]]}, "structure_after_relaxing_A": {"symbols": ["O", "O", "O", "O", "O", "O", "O", "O", "O", "O", "O", "O", "O", "O", "O", "O", "O", "O", "O", "O", "O", "O", "O", "O", "O", "O", "O", "O", "O", "O", "In", "In", "In", "Al", "Al", "Al", "In", "In", "Al", "Al", "Ga", "Ga", "Ga", "Ga", "Ga", "Ga", "Ga", "Ga", "Ga", "Ga", "O", "O", "O", "O", "O", "O", "O", "O", "O", "O", "O", "O", "O", "O", "O", "O", "O", "O", "O", "O", "O", "O", "O", "O", "O", "O", "O", "O", "O", "O", "Ga", "Ga", "Ga", "Ga", "Ga", "Ga", "Ga", "Ga", "Ga", "Ga", "Ga", "Ga", "Ga", "Ga", "Ga", "Ga", "Ga", "Ga", "Ga", "Ga"], "cell": [[12.506, 0.0, 0.0], [0.0, 3.1, 0.0], [5.70388, 0.0, 28.2899]], "positions": [[1.775049, -0.0, 0.663921], [12.932652, 0.0, 6.355238], [11.654677, 0.0, 12.112724], [8.202967, 1.55, 0.510881], [6.952117, 1.55, 6.314577], [5.638452, 1.55, 12.036812], [5.708553, -0.0, 1.498598], [4.419323, 0.0, 7.215404], [3.051343, 0.0, 12.879477], [12.15576, 1.55, 1.465548], [10.818591, 1.55, 7.198499], [9.547823, 1.55, 12.971131], [9.909394, -0.0, 2.628244], [8.608446, 0.0, 8.371327], [7.249494, 0.0, 14.021594], [3.346001, 1.55, 2.311563], [2.018647, 1.55, 8.054218], [13.215866, 1.55, 13.913736], [1.274457, -0.0, 3.127287], [12.454504, 0.0, 8.851814], [7.846966, 1.55, 3.408492], [6.538303, 1.55, 9.168923], [5.455006, -0.0, 4.286768], [4.137626, 0.0, 10.007737], [11.556086, 1.55, 4.270344], [10.244359, 1.55, 10.024643], [9.446648, 0.0, 5.126857], [8.147699, 0.0, 10.866453], [2.921182, 1.55, 5.167517], [14.060922, 1.55, 10.905598], [7.85293, 0.0, 1.853244], [6.548363, 0.0, 7.639515], [5.147438, 0.0, 13.330768], [1.472076, 1.55, 1.760344], [12.642446, 1.55, 7.455437], [11.395703, 1.55, 13.223848], [3.348321, 0.0, 3.845341], [2.008587, 0.0, 9.583626], [9.719289, 1.55, 4.026621], [8.420504, 1.55, 9.767705], [11.177215, -0.0, 1.248892], [9.847519, 0.0, 6.943532], [8.566752, 0.0, 12.666529], [4.776611, 1.55, 1.111757], [3.459939, 1.55, 6.886546], [14.576246, 1.55, 12.646313], [12.53178, 0.0, 4.538562], [11.227847, -0.0, 10.287871], [6.413361, 1.55, 4.595549], [5.090653, 1.55, 10.3275], [10.381806, 0.0, 17.744128], [8.958165, 0.0, 23.318008], [4.076208, 1.55, 17.741994], [15.211165, 1.55, 23.318008], [14.36548, 0.0, 18.584599], [12.962691, -0.0, 24.175127], [8.11248, 1.55, 18.584599], [6.704186, 1.55, 24.146006], [5.72152, 0.0, 19.556185], [16.830748, -0.0, 25.148662], [11.97452, 1.55, 19.556185], [10.561581, 1.55, 25.115204], [11.254188, 0.0, 14.633703], [9.899734, 0.0, 20.298876], [8.47765, -0.0, 25.869722], [5.034949, 1.55, 14.843789], [16.152734, 1.55, 20.298876], [14.762472, 1.55, 25.87261], [15.10051, 0.0, 15.633852], [13.761774, 0.0, 21.270462], [12.3282, -0.0, 26.855113], [8.961082, 1.55, 15.723944], [7.508774, 1.55, 21.270462], [6.120757, 1.55, 26.84519], [6.704829, 0.0, 16.543433], [5.258591, 0.0, 22.111966], [16.402288, -0.0, 27.744243], [12.884707, 1.55, 16.51197], [11.511591, 1.55, 22.111966], [10.061835, 1.55, 27.636713], [16.309583, 0.0, 18.886031], [14.927478, 0.0, 24.466385], [10.056583, 1.55, 18.886031], [8.630686, 1.55, 24.457778], [13.128592, 0.0, 15.33927], [11.817671, 0.0, 20.96903], [10.393036, 0.0, 26.499746], [7.051538, 1.55, 15.417671], [5.564671, 1.55, 20.96903], [16.680883, 1.55, 26.592259], [7.137567, -0.0, 18.320249], [5.725661, 0.0, 23.88808], [13.371181, 1.55, 18.296438], [11.978661, 1.55, 23.88808], [9.930033, 0.0, 15.957134], [8.491095, 0.0, 21.541894], [7.090074, -0.0, 27.158065], [3.556971, 1.55, 15.989751], [14.744095, 1.55, 21.541894], [13.331135, 1.55, 27.073687]]}}, "run_times": ["r²SCAN relaxation of a strained layer in the DFT code, 2 runs (20 atoms): 15 to 44 s each on 16 vCPUs (AMD EPYC, Intel Xeon).", "r²SCAN bands and permittivity of a strained layer in the DFT code, 2 runs (20 atoms): 64 to 85 s each on 16 vCPUs (AMD EPYC).", "r²SCAN, HSE06, dielectric-dependent hybrid and spin–orbit levels of a strained layer in the DFT code, 2 runs (20 atoms): 80 to 104 s each on 16 vCPUs (AMD EPYC).", "r²SCAN relaxation of the superlattice (100 atoms): 147 s on 16 vCPUs (Intel Xeon)."]}